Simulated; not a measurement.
{"formula": "Bi2S3", "space_group": "Pnma", "property": "point defect", "of": {"defect": "Cl on S's site", "site": ["S", "4c", 0.2141, 0.25, 0.3067]}, "method": {"name": "HSE06 supercell at one k-point, with the atoms held where r²SCAN+rVV10 left them after a search in PBEsol, and corrected for its size", "program": "VASP 6.6.1, with our DFT code for the band gap and the permittivities, and pydefect 0.10.1 for the correction", "known_error": "Twenty donors' levels were 0.13 eV from measured ones on average, but the eight deeper than 0.1 eV were 0.3 off and the worst 1.2."}, "notes": ["Only the nearest neighbours are listed, so longer bonds may be left out.", "The remaining notes are on the crystal's structure and ground state.", "Without spin–orbit coupling, the gap in r²SCAN+rVV10 of a compound of Pb, Bi or Po can be far wider than the real one, as it is in PbTe and Bi₂Te₃.", "With spin–orbit coupling a gap in r²SCAN+rVV10 is usually too narrow, so it needn't be nearer the real one than the gap without."], "caution": "Some of these results are doubtful; see the notes after them.", "structure": {"cell": {"a": 11.361, "b": 3.987, "c": 11.076}, "sites": [["Bi", "4c", 0.0133, 0.25, 0.1743], ["Bi", "4c", 0.3393, 0.25, 0.9672], ["S", "4c", 0.0491, 0.25, 0.6286], ["S", "4c", 0.2141, 0.25, 0.3067], ["S", "4c", 0.3784, 0.25, 0.5572]], "relaxed_in": "r²SCAN+rVV10", "starting_structure": "a measured one from the Crystallography Open Database"}, "values": {"host_band_gap_eV": 1.99, "stable_charges": [1, -1], "further_charges_may_be_stable": true, "transition_levels": [{"charges": "+1/-1", "above_valence_band_eV": 1.94, "below_conduction_band_eV": 0.04}]}, "ground_state": {"method": "r²SCAN+rVV10", "program": "our DFT code", "energy_above_hull_meV_per_atom": 0, "magnetic_order": "none"}, "notes_on_the_results": {"notes": ["Charges from +1 to −1 were calculated, in a supercell of 60 atoms whose images lie 11.1 Å apart. There, at one mean-value k-point, away from Γ, VASP relaxed twelve defect structures with PBEsol, and then, with r²SCAN+rVV10, the best at each charge that the defect held. A relaxation stops, often at its first step in the second functional, once it is predicted to gain under 4 meV more in the first or 8 meV in the second, and that gain is counted. One that runs out of steps may have up to 50 meV left. The size correction (after Kumagai and Oba) uses a static permittivity of 19 to 95 by axis. Of three sites it is on the one that is lowest at a charge of +1, by 0.05 and 0.23 eV in PBEsol. Its other charges were started only there, and on another site its levels may differ.", "VASP then ran HSE06 on two of the defect's structures and on the perfect cell, with the atoms held. Those are the states that were stable in r²SCAN or might become so, and the hybrid hasn't tested any other charge. The valence-band top is the perfect cell's highest level, moved by r²SCAN's step from its k-point to the true top, and the gap of 2.0 eV is HSE06's by our DFT code. These values leave out spin–orbit coupling, which narrows the ground state's gap by 0.47 eV.", "As the Fermi level rises through the gap, the defect's charge goes from +1 to −1. (+1/−1) lies 1.94 eV above the valence-band top and 0.04 eV below the conduction-band bottom. It takes more than one electron at once, but there the charge 0 lies 0.04 eV higher by a hydrogen-like estimate, so near that a negative U isn't shown.", "Counting from the valence-band top, the study from r²SCAN+rVV10's energies, in the same gap, has (+1/−1) at 1.90 eV.", "At a charge of +1, it has 4 Bi at 2.92 to 3.50 Å and 3 S at 3.37 to 3.53 Å, where S had 4 Bi at 2.71 to 3.41 Å and 3 S at 3.34 to 3.57 Å. At a charge of −1, it has 4 Bi at 2.89 to 3.44 Å and 1 S at 3.36 Å, where S had 4 Bi at 2.71 to 3.41 Å and 1 S at 3.34 Å, and 2 Bi atoms have moved 0.6 to 0.8 Å off their sites.", "At a charge of −1 each of the search's usual starting structures that settled in PBEsol left the extra electrons in its conduction band, which lies too low, or just below it, in an orbital that reaches far from the defect. In the perfect supercell, the best of nine other k-points puts the lowest empty level 0.35 eV higher than the usual one does. So four distorted starting structures were relaxed again at that k-point, whose total energies can't be set against the usual one's. The lowest structure that kept those electrons localised was relaxed in r²SCAN+rVV10 at the usual k-point, and kept them there too. Their orbital's largest share, 28%, is on one Bi. In that structure two Bi have closed up from 3.99 to 3.11 Å apart, and have 28% and 19% of the orbital.", "The level (+1/−1) lies so near the conduction-band bottom that the charge −1 may not be stable.", "The remaining notes are on the crystal's structure and ground state.", "Only estimates put some other structures of this formula higher, so one may still be lower. They rest partly on a stored DFT result in ABINIT's r²SCAN, shifted by a fit to the scale of our DFT code's r²SCAN+rVV10, and partly on a structure that a learned potential relaxed, and DFT didn't."]}, "run_times": {"this_property": ["Our DFT code, r²SCAN single point, 2 runs (20 atoms): 8 s (20 k-points) and 15 s (90 k-points) on 4 vCPUs (AMD EPYC).", "Our DFT code, r²SCAN single point with band energies, 3 runs (20 atoms, 20 k-points): from 5 s (bands at 22 k-points) to 7 s (bands at 44 k-points) on 16 vCPUs (AMD EPYC), summing to 19 s.", "Our DFT code, r²SCAN single point with band energies, 3 runs (20 atoms): from 9 s (20 k-points, bands at 10 k-points) to 18 s (48 k-points, bands at 4 k-points) on 4 vCPUs (AMD EPYC), summing to 36 s.", "Our DFT code, HSE06 single point with band energies (20 atoms, 24 k-points, bands at 5 k-points): 73 s on 32 vCPUs (AMD EPYC).", "Our DFT code, r²SCAN DFPT Γ-point phonons, permittivity and Born charges with their ground state (20 atoms, 32 k-points, 108-point k-mesh for the density and further k-points of its own for the field's response): 1.8 min on 16 vCPUs (AMD EPYC).", "pydefect, finite-size charge corrections, 14 runs: 2 to 6 s each on 4 vCPUs, summing to 42 s.", "Its runs, timed or not, include those on the perfect crystal, and the semilocal search for the defect's structures."]}}